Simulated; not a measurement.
{"formula": "PdSeS", "space_group": "P3m1", "property": "electric field gradients and quadrupole couplings", "method": {"name": "r²SCAN+rVV10", "program": "dft", "known_error": "In our tests on 74 crystals, 83 quadrupole couplings of various elements lay typically 10% from the measured ones, and within 25% four times in five, though small ones can be far off."}, "notes": ["The gradients are for atoms at rest. Vzz is the tensor's principal value of largest size. A coupling is the size of eQVzz/h, for the isotope's tabulated quadrupole moment Q (Stone, IAEA, INDC(NDS)-0833, 2021)."], "caution": "Some of these results are doubtful; see the notes after them.", "structure": {"cell": {"a": 3.657, "c": 4.802}, "sites": [["Pd", "1a", 0, 0, 0], ["Se", "1b", "1/3", "2/3", 0.2763], ["S", "1c", "2/3", "1/3", 0.7498]], "relaxed_in": "r²SCAN+rVV10", "starting_structure": "a calculated one from the Alexandria database"}, "values": {"sites": {"Pd": {"Vzz_1e21_V_per_m2": null}, "Se": {"Vzz_1e21_V_per_m2": 2.58, "asymmetry": 0.0}, "S": {"Vzz_1e21_V_per_m2": 0.9, "asymmetry": 0.0, "Vzz_axis": "along c", "isotope": "33S", "quadrupole_coupling_size_MHz": 1.51, "highest_NQR_line_MHz": 0.755}}}, "ground_state": {"method": "r²SCAN+rVV10", "program": "dft", "energy_above_hull_meV_per_atom": 51, "magnetic_order": "none"}, "notes_on_the_results": {"notes": ["In 10²¹ V/m², Vzz comes out as +2.21 (asymmetry 0.00) at Pd. That isn't given as a value, since it's what is left of large parts that cancel, on which our codes have disagreed.", "By Löwdin's projections, S's p orbital along the axis of Vzz holds 1.46 electrons, and the two across it 1.49 each on average. These counts move charge from anions to cations, so they compare only between sites with like neighbours, and to about 0.03 electron. In our tests an imbalance of under 0.2 electron followed the gradient poorly.", "At Se, a coarser mesh of k-points may change the gradient by up to a quarter, or by 0.04 × 10²¹ V/m² where it is small.", "The remaining notes are on the crystal's structure and ground state.", "Another structure of this formula, one from the Materials Project in space group P2_12_12_1, lies 37 meV per atom below the crystal."]}, "run_times": {"this_property": ["r²SCAN+rVV10 single point with electric field gradients, 2 runs (3 atoms): 14 s (22,103 k-points) and 16 s (7,776 k-points) on 16 vCPUs.", "r²SCAN+rVV10 single point (3 atoms, 3,888 k-points): 30 s on 4 vCPUs (Intel Xeon).", "Together these used 10 vCPU-minutes."]}}